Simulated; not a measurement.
{"material": "Ir on Cd₂SeTe(001)", "family": "semiconductors under one contact", "design": {"semiconductor": "Cd2SeTe", "face": "(001)", "contact": "Ir"}, "name": "Ir on Cd₂SeTe(001)", "semiconductor": "Cd2SeTe", "semiconductor_face": "(001)", "contact": "Ir", "contact_structure": "fcc", "contact_space_group": "Fm-3m", "spin": "none, so any magnetic order is left out", "terminating_element": null, "segregated_element": null, "method": "Periodic cells of alternating semiconductor and contact, each with two interfaces and its own orientation of the contact, which takes the strain. The learned potential PET-MAD chose each cell's endings and arrangement. Our DFT code then relaxed all but the semiconductor's middle in r²SCAN (PAW, 480 eV). A barrier joins r²SCAN's Fermi level to the bulk's HSE06 band edges through the electrostatic potential in that middle, with spin–orbit coupling in the valence edge. It and the interface energy are means of the cell's two interfaces. The interface energy is against the bulk semiconductor and the strained contact, whose strain energy is the learned potential's, at the chemical potentials given, which are in the middle of any range that is left free, and against the pure element for any added atoms. That with no reservoir has each cell at the potentials that favour it least, of those that the two crystals allow with the difference between the two mixed elements held as given. A relaxation has settled once its forces are under 0.12 eV/Å and the next step promises under 0.03 eV, or once they are under 0.35 eV/Å and two steps have gained under 0.03 eV.", "check_against_measurements": {"summary": "The calculated electron barriers were compared with 84 published values, for cleanly laid metals and a few silicides on 16 semiconductors, and their difference between two semiconductors under one contact was 0.42 eV off (root mean square), or 0.38 eV without two partly finished cases. Diamond, SiC, GaN and ZnO were then set aside, as their barriers had been 0.6 to 1.2 eV off in separate checks of changing the contact, and on the other eleven it was 0.30 eV off, against 0.58 eV for predicting none, with barriers that were 0.16 eV too low on average, and nearly 0.4 eV on ZnS, ZnTe and CdTe. The difference between two contacts on one III–V crystal was worse than predicting none, and so was that between two nitrides or other such compounds on Si or Ge. On Ge, counting a later comparison, six of the seven contacts that were calculated under 0.35 eV measure 0.49 to 0.60. The ordered alloys, InAs, GaSb, AlSb, AlP, BP, BAs, BeTe, CdSe, the polar faces of CdS, compound contacts on any of these but Si and Ge, hole barriers, interface energies and the effect of changing the face are unchecked.", "properties": {"electron barrier": {"bar": "missed, with an error in a change of 0.42 eV, against a bar of 0.40 and 1.50 for predicting no change, once two partly finished cases are counted", "least_change_taken_as_resolved": "0.45 eV"}}, "failed": {"a barrier's change between two contacts on one III–V crystal": "an error in a change of 0.22 eV, against a bar of 0.40 and 0.17 for predicting no change", "a barrier's change between two nitrides or other such compounds on Si or Ge": "an error in a change of 0.36 eV, against a bar of 0.40 and 0.26 for predicting no change"}}, "notes": ["every interface is clean and at 0 K; the search lets the outer 3 to 4 Å of each crystal mix, which for a reactive metal can take up most or all of the contact, as that may be only 11 Å thick", "the search is short and can miss the lowest arrangement, and the barriers have no image lowering or band bending", "the k-mesh is shifted to leave out the zone's centre, so states at a band's very edge aren't sampled; a negative barrier means that the Fermi level lies in the band, and its size is rough", "VASP supplied the band edges' small steps from the k-mesh to the true extrema, and the spin–orbit shift", "the two mixed elements' chemical potentials differ as the energies of formation of CdSe and CdTe do, or as nearly as the contact allows", "Cd₂SeTe is an ordered crystal, which stands for the alloy with equal parts", "a parent compound's calculated gap is 0.2 to 0.4 eV too narrow, so this crystal's is probably narrower than the real alloy's"], "caution": "Some of these results are doubtful; see the notes after them.", "electron_barrier_eV": 0.1, "hole_barrier_eV": 0.99, "hse06_band_gap_eV": 1.1, "interface_energy_J_per_m2": 1.42, "interface_energy_with_no_reservoir_J_per_m2": 1.57, "values_are": "means over the cells", "cells_without_a_result": 0, "barrier_standard_error_eV": 0.19, "barrier_standard_error_is": "from the difference between a cell's two interfaces", "chemical_potentials_against_the_elements_eV": {"Cd": -0.55, "Se": -0.95, "Te": -0.55, "Ir": 0.0}, "cells": [{"contact_face": "(100)", "contact_strains_percent": [2.7, 2.7], "area_angstrom2": 101.3, "formula": "Cd41Ir91Se20Te24", "electron_barrier_eV": 0.23, "hole_barrier_eV": 0.87, "interface_energy_J_per_m2": 1.34, "rough_electron_barriers_at_the_semiconductors_upper_and_lower_faces_from_the_field_in_its_middle_eV": [-0.14, 0.6], "depth_of_the_deepest_atom_whose_bonding_differs_from_the_bulks_angstrom": 4.9, "k_mesh": [4, 4, 1], "largest_force_eV_per_angstrom": 0.087, "relaxation_settled": true, "thickest_mixed_layer_angstrom": 0.0, "contact_atoms": 91, "contact_atoms_over_3.6_angstrom_from_the_semiconductors": 61, "structure_from_the_learned_potential": {"lattice_angstrom": [[-9.0, 4.501, 0.0], [-4.5, -9.002, 0.0], [2.723, 2.28, 39.281]], "species": ["Ir", "Ir", "Ir", "Ir", "Ir", "Ir", "Ir", "Ir", "Ir", "Ir", "Ir", "Ir", "Ir", "Ir", "Ir", "Ir", "Ir", "Ir", "Ir", "Ir", "Ir", "Ir", "Ir", "Ir", "Ir", "Ir", "Te", "Te", "Te", "Te", "Cd", "Cd", "Cd", "Cd", "Cd", "Se", "Se", "Se", "Se", "Se", "Cd", "Cd", "Cd", "Cd", "Cd", "Te", "Te", "Te", "Te", "Te", "Cd", "Cd", "Cd", "Cd", "Cd", "Se", "Se", "Se", "Se", "Se", "Cd", "Cd", "Cd", "Cd", "Cd", "Te", "Te", "Te", "Te", "Te", "Cd", "Cd", "Cd", "Cd", "Cd", "Se", "Se", "Se", "Se", "Se", "Cd", "Cd", "Cd", "Cd", "Cd", "Te", "Te", "Te", "Te", "Te", "Cd", "Cd", "Cd", "Cd", "Cd", "Se", "Se", "Se", "Se", "Se", "Cd", "Cd", "Te", "Te", "Cd", "Cd", "Cd", "Cd", "Te", "Te", "Te", "Ir", "Ir", "Ir", "Ir", "Ir", "Ir", "Ir", "Ir", "Ir", "Ir", "Ir", "Ir", "Ir", "Ir", "Ir", "Ir", "Ir", "Ir", "Ir", "Ir", "Ir", "Ir", "Ir", "Ir", "Ir", "Ir", "Ir", "Ir", "Ir", "Ir", "Ir", "Ir", "Ir", "Ir", "Ir", "Ir", "Ir", "Ir", "Ir", "Ir", "Ir", "Ir", "Ir", "Ir", "Ir", "Ir", "Ir", "Ir", "Ir", "Ir", "Ir", "Ir", "Ir", "Ir", "Ir", "Ir", "Ir", "Ir", "Ir", "Ir", "Ir", "Ir", "Ir", "Ir", "Ir"], "cartesian_positions_angstrom": [[-8.837, 0.153, -13.94], [-9.175, 2.914, -13.894], [-8.504, -2.598, -13.894], [-4.999, -7.778, -13.878], [-5.675, -2.265, -13.866], [-3.006, -1.928, -13.866], [-2.616, -4.688, -13.862], [-5.358, -5.059, -13.85], [-8.187, -5.432, -13.853], [-11.291, -2.962, -13.843], [-3.319, 0.851, -13.839], [-6.05, 0.516, -13.829], [-10.87, -5.74, -13.828], [-6.956, -3.848, -12.106], [-10.378, 1.343, -12.078], [-1.734, -0.37, -12.06], [-7.308, -1.026, -12.061], [-7.659, 1.704, -12.048], [-9.689, -4.151, -12.062], [-10.035, -1.375, -12.054], [-6.587, -6.587, -12.036], [-12.474, -4.535, -12.034], [-3.794, -6.227, -11.935], [-4.828, 2.03, -11.906], [-4.166, -3.519, -11.894], [-4.508, -0.706, -11.875], [-6.001, -2.292, -10.262], [-5.093, -7.855, -10.234], [-2.713, -1.955, -10.248], [-8.839, 0.174, -10.241], [-6.61, 3.101, -9.986], [-8.081, -5.239, -9.938], [-10.85, -2.77, -9.907], [-4.218, -4.891, -9.41], [-4.579, 0.734, -9.394], [-10.602, -4.472, -7.828], [-11.178, -0.072, -7.798], [-6.519, -4.622, -7.886], [-6.653, 0.077, -7.801], [-2.507, 0.062, -7.754], [-6.75, 2.25, -6.324], [-11.251, -2.25, -6.324], [-6.75, -6.751, -6.324], [-6.75, -2.25, -6.324], [-2.25, -2.25, -6.324], [-4.5, 2.25, -4.631], [-9.0, -2.25, -4.631], [-4.5, -6.751, -4.631], [-4.5, -2.25, -4.631], [-9.0, 2.25, -4.631], [-9.0, -4.501, -2.94], [-9.0, 0.0, -2.94], [-4.5, -4.501, -2.94], [-4.5, 0.0, -2.94], [0.0, 0.0, -2.94], [-11.251, -4.501, -1.47], [-11.251, 0.0, -1.47], [-6.75, -4.501, -1.47], [-6.75, 0.0, -1.47], [-2.25, 0.0, -1.47], [-6.75, 2.25, 0.0], [-11.251, -2.25, 0.0], [-6.75, -6.751, 0.0], [-6.75, -2.25, 0.0], [-2.25, -2.25, 0.0], [-4.5, 2.25, 1.693], [-9.0, -2.25, 1.693], [-4.5, -6.751, 1.693], [-4.5, -2.25, 1.693], [-9.0, 2.25, 1.693], [-9.0, -4.501, 3.384], [-9.0, 0.0, 3.384], [-4.5, -4.501, 3.384], [-4.5, 0.0, 3.384], [0.0, 0.0, 3.384], [-11.251, -4.501, 4.854], [-11.251, 0.0, 4.854], [-6.75, -4.501, 4.854], [-6.75, 0.0, 4.854], [-2.25, 0.0, 4.854], [-6.75, 2.25, 6.324], [-11.251, -2.25, 6.324], [-6.75, -6.751, 6.324], [-6.75, -2.25, 6.324], [-2.25, -2.25, 6.324], [-4.52, 2.252, 8.086], [-9.005, -2.168, 7.952], [-4.512, -6.689, 8.0], [-4.469, -2.297, 8.02], [-8.997, 2.213, 8.109], [-8.95, -4.377, 9.625], [-0.044, 0.072, 9.638], [-4.531, -0.078, 9.698], [-9.144, -0.053, 9.816], [-4.393, -4.497, 9.814], [-6.717, -4.081, 11.037], [-11.304, -4.288, 11.188], [-6.763, -0.284, 11.252], [-2.265, 0.021, 11.235], [-11.236, -0.598, 11.246], [-6.895, 2.219, 11.689], [-7.011, -6.471, 11.742], [-4.008, -2.71, 13.639], [-9.24, -6.561, 13.686], [-10.882, -0.786, 13.795], [-11.386, -3.882, 13.827], [-6.138, -0.473, 13.882], [-2.599, -0.064, 13.905], [-8.076, -3.273, 14.206], [-5.168, -6.014, 14.235], [-8.882, 2.088, 14.26], [-3.835, -4.294, 15.819], [-9.43, -4.984, 15.819], [-9.772, -2.212, 15.95], [-4.545, 1.158, 15.948], [-6.642, -4.663, 15.979], [-12.5, -2.603, 15.968], [-4.22, -1.54, 15.989], [-7.316, 0.851, 16.031], [-10.084, 0.519, 16.035], [-7.669, 3.651, 16.026], [-6.293, -7.479, 16.053], [-1.426, -1.19, 16.073], [-6.979, -1.87, 16.082], [-10.924, -3.8, 17.797], [-11.35, -1.016, 17.802], [-6.101, 2.428, 17.814], [-8.243, -3.491, 17.822], [-5.038, -5.842, 17.819], [-2.666, -2.77, 17.822], [-3.05, -0.009, 17.836], [-5.721, -0.315, 17.836], [-7.858, -6.231, 17.819], [-5.413, -3.107, 17.838], [-8.552, -0.683, 17.863], [-4.707, -8.639, 17.865], [-8.869, 2.077, 17.883], [-3.868, -4.314, 19.733], [-6.638, -4.665, 19.694], [-1.442, -1.196, 19.729], [-4.21, -1.577, 19.753], [-6.978, -1.9, 19.708], [-9.764, -2.219, 19.733], [-12.507, -2.605, 19.736], [-6.286, -7.428, 19.707], [-4.557, 1.248, 19.748], [-7.32, 0.868, 19.738], [-10.115, 0.524, 19.718], [-9.404, -5.022, 19.722], [-7.647, 3.652, 19.714], [-5.426, -3.11, 21.633], [-8.19, -3.448, 21.612], [-2.998, 0.008, 21.622], [-5.761, -0.338, 21.635], [-8.529, -0.685, 21.605], [-11.303, -1.037, 21.636], [-5.074, -5.873, 21.622], [-7.846, -6.217, 21.619], [-6.116, 2.433, 21.64], [-8.885, 2.09, 21.622], [-2.658, -2.769, 21.637], [-10.959, -3.799, 21.636], [-4.743, -8.641, 21.612], [-6.989, -1.879, 23.514], [-9.743, -2.247, 23.529], [-4.525, 1.206, 23.522], [-7.339, 0.866, 23.516], [-10.075, 0.547, 23.514], [-3.868, -4.326, 23.525], [-6.642, -4.684, 23.506], [-9.392, -4.992, 23.521], [-7.7, 3.676, 23.508], [-1.436, -1.226, 23.512], [-4.203, -1.554, 23.558], [-12.529, -2.583, 23.551], [-6.302, -7.414, 23.531]]}, "structure_relaxed_in_r2scan": {"lattice_angstrom": [[-9.0, 4.501, 0.0], [-4.5, -9.002, 0.0], [2.718, 2.274, 39.233]], "species": ["Ir", "Ir", "Ir", "Ir", "Ir", "Ir", "Ir", "Ir", "Ir", "Ir", "Ir", "Ir", "Ir", "Ir", "Ir", "Ir", "Ir", "Ir", "Ir", "Ir", "Ir", "Ir", "Ir", "Ir", "Ir", "Ir", "Te", "Te", "Te", "Te", "Cd", "Cd", "Cd", "Cd", "Cd", "Se", "Se", "Se", "Se", "Se", "Cd", "Cd", "Cd", "Cd", "Cd", "Te", "Te", "Te", "Te", "Te", "Cd", "Cd", "Cd", "Cd", "Cd", "Se", "Se", "Se", "Se", "Se", "Cd", "Cd", "Cd", "Cd", "Cd", "Te", "Te", "Te", "Te", "Te", "Cd", "Cd", "Cd", "Cd", "Cd", "Se", "Se", "Se", "Se", "Se", "Cd", "Cd", "Cd", "Cd", "Cd", "Te", "Te", "Te", "Te", "Te", "Cd", "Cd", "Cd", "Cd", "Cd", "Se", "Se", "Se", "Se", "Se", "Cd", "Cd", "Te", "Te", "Cd", "Cd", "Cd", "Cd", "Te", "Te", "Te", "Ir", "Ir", "Ir", "Ir", "Ir", "Ir", "Ir", "Ir", "Ir", "Ir", "Ir", "Ir", "Ir", "Ir", "Ir", "Ir", "Ir", "Ir", "Ir", "Ir", "Ir", "Ir", "Ir", "Ir", "Ir", "Ir", "Ir", "Ir", "Ir", "Ir", "Ir", "Ir", "Ir", "Ir", "Ir", "Ir", "Ir", "Ir", "Ir", "Ir", "Ir", "Ir", "Ir", "Ir", "Ir", "Ir", "Ir", "Ir", "Ir", "Ir", "Ir", "Ir", "Ir", "Ir", "Ir", "Ir", "Ir", "Ir", "Ir", "Ir", "Ir", "Ir", "Ir", "Ir", "Ir"], "cartesian_positions_angstrom": [[-8.831, 0.152, -13.924], [-9.156, 2.925, -13.892], [-8.506, -2.621, -13.885], [-4.998, -7.78, -13.877], [-5.693, -2.255, -13.874], [-2.974, -1.927, -13.875], [-2.628, -4.7, -13.87], [-5.353, -5.052, -13.854], [-8.172, -5.421, -13.862], [-11.259, -2.974, -13.846], [-3.332, 0.851, -13.849], [-6.036, 0.521, -13.846], [-10.884, -5.724, -13.852], [-6.956, -3.859, -12.116], [-10.363, 1.355, -12.1], [-1.723, -0.352, -12.086], [-7.302, -1.033, -12.097], [-7.628, 1.706, -12.08], [-9.684, -4.173, -12.07], [-10.041, -1.382, -12.082], [-6.583, -6.581, -12.058], [-12.452, -4.516, -12.046], [-3.791, -6.236, -11.973], [-4.839, 2.053, -11.966], [-4.167, -3.499, -11.926], [-4.508, -0.714, -11.914], [-5.993, -2.31, -10.291], [-5.083, -7.83, -10.258], [-2.726, -1.933, -10.282], [-8.83, 0.176, -10.285], [-6.589, 3.119, -10.009], [-8.043, -5.266, -9.963], [-10.836, -2.791, -9.925], [-4.182, -4.883, -9.44], [-4.588, 0.727, -9.421], [-10.666, -4.467, -7.787], [-11.181, -0.066, -7.765], [-6.506, -4.623, -7.865], [-6.644, 0.068, -7.77], [-2.499, 0.057, -7.728], [-6.75, 2.25, -6.324], [-11.251, -2.25, -6.324], [-6.75, -6.751, -6.324], [-6.75, -2.25, -6.324], [-2.25, -2.25, -6.324], [-4.5, 2.25, -4.631], [-9.0, -2.25, -4.631], [-4.5, -6.751, -4.631], [-4.5, -2.25, -4.631], [-9.0, 2.25, -4.631], [-9.0, -4.501, -2.94], [-9.0, 0.0, -2.94], [-4.5, -4.501, -2.94], [-4.5, 0.0, -2.94], [0.0, 0.0, -2.94], [-11.251, -4.501, -1.47], [-11.251, 0.0, -1.47], [-6.75, -4.501, -1.47], [-6.75, 0.0, -1.47], [-2.25, 0.0, -1.47], [-6.75, 2.25, 0.0], [-11.251, -2.25, 0.0], [-6.75, -6.751, 0.0], [-6.75, -2.25, 0.0], [-2.25, -2.25, 0.0], [-4.5, 2.25, 1.693], [-9.0, -2.25, 1.693], [-4.5, -6.751, 1.693], [-4.5, -2.25, 1.693], [-9.0, 2.25, 1.693], [-9.0, -4.501, 3.384], [-9.0, 0.0, 3.384], [-4.5, -4.501, 3.384], [-4.5, 0.0, 3.384], [0.0, 0.0, 3.384], [-11.251, -4.501, 4.854], [-11.251, 0.0, 4.854], [-6.75, -4.501, 4.854], [-6.75, 0.0, 4.854], [-2.25, 0.0, 4.854], [-6.75, 2.25, 6.324], [-11.251, -2.25, 6.324], [-6.75, -6.751, 6.324], [-6.75, -2.25, 6.324], [-2.25, -2.25, 6.324], [-4.523, 2.246, 8.082], [-9.008, -2.162, 7.949], [-4.51, -6.688, 8.001], [-4.466, -2.286, 8.022], [-8.998, 2.219, 8.115], [-8.957, -4.378, 9.624], [-0.052, 0.077, 9.659], [-4.525, -0.075, 9.724], [-9.14, -0.054, 9.833], [-4.396, -4.491, 9.825], [-6.724, -4.053, 11.004], [-11.308, -4.285, 11.19], [-6.767, -0.29, 11.252], [-2.263, 0.06, 11.245], [-11.24, -0.619, 11.246], [-6.879, 2.218, 11.678], [-7.025, -6.429, 11.763], [-3.99, -2.713, 13.659], [-9.249, -6.57, 13.698], [-10.889, -0.777, 13.823], [-11.359, -3.884, 13.865], [-6.108, -0.475, 13.919], [-2.624, -0.069, 13.943], [-8.081, -3.273, 14.245], [-5.172, -6.017, 14.265], [-8.862, 2.086, 14.284], [-3.838, -4.309, 15.842], [-9.432, -4.98, 15.839], [-9.784, -2.215, 15.97], [-4.541, 1.141, 15.958], [-6.644, -4.665, 16.008], [-12.501, -2.601, 15.993], [-4.224, -1.517, 16.0], [-7.313, 0.856, 16.053], [-10.089, 0.534, 16.052], [-7.664, 3.642, 16.044], [-6.3, -7.472, 16.075], [-1.435, -1.207, 16.089], [-6.973, -1.876, 16.102], [-10.947, -3.803, 17.816], [-11.313, -1.017, 17.829], [-6.099, 2.431, 17.824], [-8.241, -3.493, 17.832], [-5.042, -5.842, 17.826], [-2.67, -2.769, 17.827], [-3.023, -0.01, 17.854], [-5.742, -0.31, 17.856], [-7.861, -6.233, 17.825], [-5.403, -3.105, 17.837], [-8.545, -0.68, 17.853], [-4.71, -8.642, 17.856], [-8.868, 2.082, 17.868], [-3.866, -4.314, 19.726], [-6.633, -4.666, 19.695], [-1.438, -1.212, 19.722], [-4.216, -1.582, 19.735], [-6.981, -1.91, 19.705], [-9.755, -2.227, 19.716], [-12.516, -2.599, 19.714], [-6.284, -7.423, 19.698], [-4.544, 1.247, 19.733], [-7.32, 0.878, 19.725], [-10.109, 0.526, 19.714], [-9.405, -5.03, 19.723], [-7.656, 3.652, 19.71], [-5.422, -3.111, 21.606], [-8.192, -3.449, 21.591], [-2.996, 0.014, 21.593], [-5.768, -0.346, 21.606], [-8.532, -0.688, 21.587], [-11.308, -1.037, 21.605], [-5.07, -5.877, 21.604], [-7.84, -6.224, 21.6], [-6.117, 2.426, 21.612], [-8.88, 2.088, 21.6], [-2.659, -2.765, 21.615], [-10.956, -3.799, 21.61], [-4.733, -8.645, 21.586], [-6.983, -1.889, 23.476], [-9.753, -2.25, 23.48], [-4.542, 1.203, 23.475], [-7.342, 0.859, 23.479], [-10.084, 0.547, 23.481], [-3.867, -4.336, 23.494], [-6.639, -4.688, 23.476], [-9.387, -5.0, 23.479], [-7.687, 3.664, 23.485], [-1.438, -1.209, 23.482], [-4.194, -1.549, 23.506], [-12.522, -2.588, 23.501], [-6.289, -7.423, 23.488]]}}, {"contact_face": "(100)", "contact_strains_percent": [2.7, 2.7], "area_angstrom2": 101.3, "formula": "Cd45Ir91Se24Te26", "electron_barrier_eV": -0.05, "hole_barrier_eV": 1.15, "interface_energy_J_per_m2": 1.37, "rough_electron_barriers_at_the_semiconductors_upper_and_lower_faces_from_the_field_in_its_middle_eV": [-0.27, 0.16], "k_mesh": [4, 4, 1], "largest_force_eV_per_angstrom": 0.093, "relaxation_settled": true, "thickest_mixed_layer_angstrom": 0.0, "contact_atoms": 91, "contact_atoms_over_3.6_angstrom_from_the_semiconductors": 61, "structure_from_the_learned_potential": {"lattice_angstrom": [[-9.0, 4.501, 0.0], [-4.5, -9.002, 0.0], [4.399, 2.73, 42.589]], "species": ["Ir", "Ir", "Ir", "Ir", "Ir", "Ir", "Ir", "Ir", "Ir", "Ir", "Ir", "Ir", "Ir", "Ir", "Ir", "Ir", "Ir", "Ir", "Ir", "Ir", "Ir", "Ir", "Ir", "Ir", "Ir", "Ir", "Se", "Se", "Se", "Se", "Te", "Cd", "Cd", "Cd", "Cd", "Cd", "Te", "Te", "Te", "Te", "Te", "Cd", "Cd", "Cd", "Cd", "Cd", "Se", "Se", "Se", "Se", "Se", "Cd", "Cd", "Cd", "Cd", "Cd", "Te", "Te", "Te", "Te", "Te", "Cd", "Cd", "Cd", "Cd", "Cd", "Se", "Se", "Se", "Se", "Se", "Cd", "Cd", "Cd", "Cd", "Cd", "Te", "Te", "Te", "Te", "Te", "Cd", "Cd", "Cd", "Cd", "Cd", "Se", "Se", "Se", "Se", "Se", "Cd", "Cd", "Cd", "Cd", "Cd", "Te", "Te", "Te", "Te", "Te", "Cd", "Cd", "Cd", "Cd", "Cd", "Cd", "Se", "Se", "Se", "Se", "Se", "Cd", "Cd", "Cd", "Cd", "Te", "Te", "Te", "Te", "Te", "Ir", "Ir", "Ir", "Ir", "Ir", "Ir", "Ir", "Ir", "Ir", "Ir", "Ir", "Ir", "Ir", "Ir", "Ir", "Ir", "Ir", "Ir", "Ir", "Ir", "Ir", "Ir", "Ir", "Ir", "Ir", "Ir", "Ir", "Ir", "Ir", "Ir", "Ir", "Ir", "Ir", "Ir", "Ir", "Ir", "Ir", "Ir", "Ir", "Ir", "Ir", "Ir", "Ir", "Ir", "Ir", "Ir", "Ir", "Ir", "Ir", "Ir", "Ir", "Ir", "Ir", "Ir", "Ir", "Ir", "Ir", "Ir", "Ir", "Ir", "Ir", "Ir", "Ir", "Ir", "Ir"], "cartesian_positions_angstrom": [[-7.809, -0.002, -17.508], [-9.191, 2.398, -17.473], [-11.282, -5.198, -17.458], [-3.986, -1.069, -17.444], [-1.594, 0.304, -17.446], [-6.416, -2.458, -17.439], [-8.908, -3.827, -17.438], [-5.37, 1.355, -17.435], [-2.634, -3.497, -17.427], [-5.044, -4.894, -17.416], [-10.259, -1.413, -17.422], [-3.668, -7.279, -17.414], [-7.486, -6.274, -17.419], [-8.336, -1.905, -15.67], [-5.914, -0.543, -15.637], [-9.396, -5.73, -15.601], [-7.306, 1.863, -15.605], [-9.66, 0.482, -15.603], [-8.679, 4.294, -15.593], [-7.014, -4.345, -15.585], [-4.534, -2.948, -15.56], [-3.484, 0.799, -15.538], [-2.116, -1.588, -15.551], [-5.568, -6.801, -15.543], [-10.756, -3.281, -15.522], [-3.123, -5.39, -15.402], [-11.303, -5.28, -14.027], [-7.741, -0.051, -14.025], [-1.471, 0.261, -13.959], [-2.301, -3.462, -13.952], [-5.228, -4.835, -13.79], [-4.414, -1.0, -13.441], [-8.404, -3.392, -13.429], [-8.126, -6.525, -13.392], [-11.516, -2.255, -12.983], [-6.77, 2.331, -11.26], [-9.285, -2.308, -11.065], [-4.638, -6.847, -11.061], [-4.914, -2.2, -11.029], [-9.41, 2.257, -11.015], [-8.64, -6.755, -10.705], [-4.4, -4.561, -9.473], [-9.026, 0.031, -9.324], [-4.503, -8.996, -9.292], [-4.45, -0.239, -9.175], [-8.933, -4.33, -9.151], [-11.247, -4.519, -7.804], [-11.267, -0.012, -7.83], [-6.648, -4.476, -7.822], [-6.788, 0.011, -7.826], [-2.227, -0.007, -7.756], [-6.75, 2.25, -6.324], [-11.251, -2.25, -6.324], [-6.75, -6.751, -6.324], [-6.75, -2.25, -6.324], [-2.25, -2.25, -6.324], [-4.5, 2.25, -4.631], [-9.0, -2.25, -4.631], [-4.5, -6.751, -4.631], [-4.5, -2.25, -4.631], [-9.0, 2.25, -4.631], [-9.0, -4.501, -2.94], [-9.0, 0.0, -2.94], [-4.5, -4.501, -2.94], [-4.5, 0.0, -2.94], [0.0, 0.0, -2.94], [-11.251, -4.501, -1.47], [-11.251, 0.0, -1.47], [-6.75, -4.501, -1.47], [-6.75, 0.0, -1.47], [-2.25, 0.0, -1.47], [-6.75, 2.25, 0.0], [-11.251, -2.25, 0.0], [-6.75, -6.751, 0.0], [-6.75, -2.25, 0.0], [-2.25, -2.25, 0.0], [-4.5, 2.25, 1.693], [-9.0, -2.25, 1.693], [-4.5, -6.751, 1.693], [-4.5, -2.25, 1.693], [-9.0, 2.25, 1.693], [-9.0, -4.501, 3.384], [-9.0, 0.0, 3.384], [-4.5, -4.501, 3.384], [-4.5, 0.0, 3.384], [0.0, 0.0, 3.384], [-11.251, -4.501, 4.854], [-11.251, 0.0, 4.854], [-6.75, -4.501, 4.854], [-6.75, 0.0, 4.854], [-2.25, 0.0, 4.854], [-6.75, 2.25, 6.324], [-11.251, -2.25, 6.324], [-6.75, -6.751, 6.324], [-6.75, -2.25, 6.324], [-2.25, -2.25, 6.324], [-4.516, 2.309, 8.066], [-8.969, -2.392, 8.026], [-4.506, -6.846, 7.968], [-4.482, -2.152, 8.092], [-9.028, 2.254, 8.07], [-8.752, -0.132, 9.605], [-4.795, -4.614, 9.557], [-4.57, 0.166, 9.874], [-13.392, -4.455, 9.836], [-8.991, -4.556, 9.954], [-2.284, -2.331, 10.321], [-11.272, -0.346, 10.824], [-2.238, 0.037, 11.233], [-6.651, -4.026, 11.232], [-11.25, -4.488, 11.335], [-6.874, 0.328, 11.389], [-6.659, 2.546, 13.126], [-11.315, -0.287, 13.374], [-5.53, -4.368, 13.532], [-7.978, -0.453, 13.633], [-7.877, -6.578, 13.895], [-4.127, -7.421, 13.897], [-9.307, -3.607, 13.926], [-9.709, 2.45, 13.939], [-4.517, -1.151, 13.96], [-9.845, -5.786, 15.547], [-7.39, -4.401, 15.653], [-7.712, 1.835, 15.652], [-3.62, -5.423, 15.652], [-10.142, 0.441, 15.676], [-11.22, -3.354, 15.697], [-6.005, -6.831, 15.701], [-2.573, -1.615, 15.721], [-0.127, -0.228, 15.738], [-3.939, 0.749, 15.746], [-4.978, -3.013, 15.77], [-8.755, -1.932, 15.782], [-6.345, -0.59, 15.808], [-10.708, -1.434, 17.549], [-5.844, 1.338, 17.553], [-3.063, -3.546, 17.551], [-11.707, -5.258, 17.55], [-5.495, -4.946, 17.56], [-7.939, -6.283, 17.557], [-8.27, -0.004, 17.568], [-9.306, -3.903, 17.553], [-9.631, 2.333, 17.564], [-6.873, -2.516, 17.584], [-4.11, -7.312, 17.584], [-2.034, 0.27, 17.597], [-4.438, -1.125, 17.629], [-4.971, -3.049, 19.465], [-7.383, -4.391, 19.465], [-6.049, -6.828, 19.468], [-3.933, 0.809, 19.458], [-6.38, -0.571, 19.465], [-8.789, -1.966, 19.426], [-11.19, -3.374, 19.451], [-9.828, -5.776, 19.455], [-7.726, 1.865, 19.473], [-10.188, 0.442, 19.471], [-3.574, -5.425, 19.469], [-0.137, -0.239, 19.449], [-2.535, -1.631, 19.463], [-6.868, -2.475, 21.344], [-9.289, -3.863, 21.354], [-7.921, -6.296, 21.37], [-5.839, 1.327, 21.359], [-8.273, -0.072, 21.353], [-10.697, -1.458, 21.363], [-4.103, -7.338, 21.342], [-11.729, -5.261, 21.356], [-9.646, 2.356, 21.367], [-3.059, -3.529, 21.372], [-5.509, -4.923, 21.358], [-2.041, 0.268, 21.365], [-4.454, -1.115, 21.36], [-8.795, -1.971, 23.26], [-11.193, -3.384, 23.244], [-9.834, -5.77, 23.262], [-7.75, 1.829, 23.276], [-10.14, 0.464, 23.266], [-3.599, -5.422, 23.251], [-5.973, -6.831, 23.252], [-0.136, -0.224, 23.253], [-2.555, -1.631, 23.295], [-4.959, -3.031, 23.248], [-7.394, -4.371, 23.253], [-3.944, 0.776, 23.25], [-6.384, -0.56, 23.245]]}, "structure_relaxed_in_r2scan": {"lattice_angstrom": [[-9.0, 4.501, 0.0], [-4.5, -9.002, 0.0], [4.387, 2.723, 42.518]], "species": ["Ir", "Ir", "Ir", "Ir", "Ir", "Ir", "Ir", "Ir", "Ir", "Ir", "Ir", "Ir", "Ir", "Ir", "Ir", "Ir", "Ir", "Ir", "Ir", "Ir", "Ir", "Ir", "Ir", "Ir", "Ir", "Ir", "Se", "Se", "Se", "Se", "Te", "Cd", "Cd", "Cd", "Cd", "Cd", "Te", "Te", "Te", "Te", "Te", "Cd", "Cd", "Cd", "Cd", "Cd", "Se", "Se", "Se", "Se", "Se", "Cd", "Cd", "Cd", "Cd", "Cd", "Te", "Te", "Te", "Te", "Te", "Cd", "Cd", "Cd", "Cd", "Cd", "Se", "Se", "Se", "Se", "Se", "Cd", "Cd", "Cd", "Cd", "Cd", "Te", "Te", "Te", "Te", "Te", "Cd", "Cd", "Cd", "Cd", "Cd", "Se", "Se", "Se", "Se", "Se", "Cd", "Cd", "Cd", "Cd", "Cd", "Te", "Te", "Te", "Te", "Te", "Cd", "Cd", "Cd", "Cd", "Cd", "Cd", "Se", "Se", "Se", "Se", "Se", "Cd", "Cd", "Cd", "Cd", "Te", "Te", "Te", "Te", "Te", "Ir", "Ir", "Ir", "Ir", "Ir", "Ir", "Ir", "Ir", "Ir", "Ir", "Ir", "Ir", "Ir", "Ir", "Ir", "Ir", "Ir", "Ir", "Ir", "Ir", "Ir", "Ir", "Ir", "Ir", "Ir", "Ir", "Ir", "Ir", "Ir", "Ir", "Ir", "Ir", "Ir", "Ir", "Ir", "Ir", "Ir", "Ir", "Ir", "Ir", "Ir", "Ir", "Ir", "Ir", "Ir", "Ir", "Ir", "Ir", "Ir", "Ir", "Ir", "Ir", "Ir", "Ir", "Ir", "Ir", "Ir", "Ir", "Ir", "Ir", "Ir", "Ir", "Ir", "Ir", "Ir"], "cartesian_positions_angstrom": [[-7.795, 0.003, -17.47], [-9.173, 2.404, -17.464], [-11.26, -5.199, -17.433], [-4.009, -1.077, -17.433], [-1.58, 0.32, -17.429], [-6.4, -2.449, -17.42], [-8.87, -3.819, -17.43], [-5.352, 1.358, -17.424], [-2.605, -3.484, -17.424], [-5.037, -4.88, -17.413], [-10.259, -1.435, -17.41], [-3.643, -7.261, -17.404], [-7.483, -6.267, -17.41], [-8.326, -1.899, -15.668], [-5.902, -0.536, -15.627], [-9.379, -5.729, -15.592], [-7.284, 1.865, -15.598], [-9.653, 0.485, -15.603], [-8.665, 4.307, -15.582], [-7.001, -4.338, -15.595], [-4.507, -2.952, -15.548], [-3.473, 0.808, -15.537], [-2.079, -1.583, -15.572], [-5.556, -6.798, -15.557], [-10.738, -3.287, -15.52], [-3.123, -5.374, -15.415], [-11.286, -5.27, -14.031], [-7.738, -0.064, -14.045], [-1.498, 0.266, -13.996], [-2.347, -3.459, -13.993], [-5.242, -4.832, -13.798], [-4.424, -1.038, -13.435], [-8.449, -3.401, -13.45], [-8.129, -6.538, -13.378], [-11.546, -2.239, -13.002], [-6.822, 2.364, -11.34], [-9.3, -2.308, -11.048], [-4.657, -6.864, -11.035], [-4.971, -2.19, -10.974], [-9.458, 2.244, -10.99], [-8.702, -6.761, -10.693], [-4.379, -4.562, -9.484], [-9.017, 0.034, -9.315], [-4.488, -9.018, -9.284], [-4.448, -0.229, -9.15], [-8.929, -4.329, -9.147], [-11.243, -4.519, -7.78], [-11.259, -0.014, -7.807], [-6.642, -4.481, -7.804], [-6.791, 0.012, -7.797], [-2.218, -0.005, -7.737], [-6.75, 2.25, -6.324], [-11.251, -2.25, -6.324], [-6.75, -6.751, -6.324], [-6.75, -2.25, -6.324], [-2.25, -2.25, -6.324], [-4.5, 2.25, -4.631], [-9.0, -2.25, -4.631], [-4.5, -6.751, -4.631], [-4.5, -2.25, -4.631], [-9.0, 2.25, -4.631], [-9.0, -4.501, -2.94], [-9.0, 0.0, -2.94], [-4.5, -4.501, -2.94], [-4.5, 0.0, -2.94], [0.0, 0.0, -2.94], [-11.251, -4.501, -1.47], [-11.251, 0.0, -1.47], [-6.75, -4.501, -1.47], [-6.75, 0.0, -1.47], [-2.25, 0.0, -1.47], [-6.75, 2.25, 0.0], [-11.251, -2.25, 0.0], [-6.75, -6.751, 0.0], [-6.75, -2.25, 0.0], [-2.25, -2.25, 0.0], [-4.5, 2.25, 1.693], [-9.0, -2.25, 1.693], [-4.5, -6.751, 1.693], [-4.5, -2.25, 1.693], [-9.0, 2.25, 1.693], [-9.0, -4.501, 3.384], [-9.0, 0.0, 3.384], [-4.5, -4.501, 3.384], [-4.5, 0.0, 3.384], [0.0, 0.0, 3.384], [-11.251, -4.501, 4.854], [-11.251, 0.0, 4.854], [-6.75, -4.501, 4.854], [-6.75, 0.0, 4.854], [-2.25, 0.0, 4.854], [-6.75, 2.25, 6.324], [-11.251, -2.25, 6.324], [-6.75, -6.751, 6.324], [-6.75, -2.25, 6.324], [-2.25, -2.25, 6.324], [-4.51, 2.303, 8.045], [-8.973, -2.395, 8.022], [-4.505, -6.851, 7.961], [-4.484, -2.163, 8.068], [-9.018, 2.248, 8.041], [-8.744, -0.125, 9.598], [-4.782, -4.614, 9.549], [-4.604, 0.147, 9.853], [-13.39, -4.48, 9.826], [-8.977, -4.578, 9.964], [-2.29, -2.32, 10.491], [-11.266, -0.33, 10.818], [-2.256, 0.089, 11.175], [-6.643, -3.983, 11.184], [-11.244, -4.476, 11.299], [-6.87, 0.358, 11.362], [-6.645, 2.586, 13.158], [-11.319, -0.308, 13.401], [-5.58, -4.344, 13.542], [-7.957, -0.424, 13.662], [-7.884, -6.572, 13.937], [-4.13, -7.413, 13.96], [-9.293, -3.596, 13.961], [-9.694, 2.431, 13.975], [-4.529, -1.158, 14.005], [-9.832, -5.777, 15.574], [-7.398, -4.413, 15.664], [-7.717, 1.818, 15.672], [-3.624, -5.424, 15.688], [-10.149, 0.434, 15.71], [-11.218, -3.353, 15.737], [-6.007, -6.836, 15.742], [-2.574, -1.633, 15.745], [-0.13, -0.239, 15.779], [-3.956, 0.747, 15.778], [-4.974, -3.023, 15.793], [-8.768, -1.922, 15.799], [-6.354, -0.587, 15.833], [-10.696, -1.423, 17.574], [-5.869, 1.342, 17.57], [-3.071, -3.553, 17.575], [-11.691, -5.269, 17.566], [-5.502, -4.92, 17.584], [-7.925, -6.296, 17.586], [-8.266, -0.023, 17.586], [-9.304, -3.891, 17.57], [-9.642, 2.332, 17.586], [-6.875, -2.518, 17.591], [-4.118, -7.324, 17.6], [-2.037, 0.266, 17.611], [-4.436, -1.123, 17.622], [-4.974, -3.035, 19.462], [-7.4, -4.397, 19.461], [-6.04, -6.835, 19.454], [-3.925, 0.805, 19.458], [-6.37, -0.582, 19.452], [-8.791, -1.972, 19.432], [-11.197, -3.366, 19.449], [-9.824, -5.774, 19.45], [-7.724, 1.871, 19.458], [-10.186, 0.439, 19.468], [-3.577, -5.427, 19.456], [-0.134, -0.252, 19.442], [-2.537, -1.634, 19.461], [-6.87, -2.477, 21.327], [-9.301, -3.862, 21.345], [-7.916, -6.303, 21.348], [-5.844, 1.318, 21.34], [-8.267, -0.067, 21.335], [-10.704, -1.46, 21.339], [-4.104, -7.337, 21.332], [-11.733, -5.268, 21.337], [-9.644, 2.352, 21.345], [-3.067, -3.542, 21.351], [-5.497, -4.928, 21.334], [-2.034, 0.272, 21.339], [-4.462, -1.111, 21.341], [-8.789, -1.968, 23.23], [-11.19, -3.38, 23.222], [-9.826, -5.775, 23.226], [-7.751, 1.829, 23.233], [-10.148, 0.459, 23.227], [-3.603, -5.433, 23.226], [-5.988, -6.828, 23.219], [-0.135, -0.245, 23.223], [-2.557, -1.632, 23.244], [-4.964, -3.027, 23.214], [-7.404, -4.372, 23.212], [-3.94, 0.789, 23.221], [-6.389, -0.567, 23.218]]}}, {"contact_face": "(111)", "contact_strains_percent": [4.7, 0.8], "area_angstrom2": 101.3, "formula": "Cd46Ir105Se23Te25", "electron_barrier_eV": 0.13, "hole_barrier_eV": 0.97, "interface_energy_J_per_m2": 1.56, "rough_electron_barriers_at_the_semiconductors_upper_and_lower_faces_from_the_field_in_its_middle_eV": [-0.26, 0.52], "k_mesh": [4, 4, 1], "largest_force_eV_per_angstrom": 0.052, "relaxation_settled": true, "thickest_mixed_layer_angstrom": 0.0, "contact_atoms": 105, "contact_atoms_over_3.6_angstrom_from_the_semiconductors": 75, "structure_from_the_learned_potential": {"lattice_angstrom": [[-9.0, 4.501, 0.0], [-4.5, -9.002, 0.0], [1.693, -2.303, 44.57]], "species": ["Ir", "Ir", "Ir", "Ir", "Ir", "Ir", "Ir", "Ir", "Ir", "Ir", "Ir", "Ir", "Ir", "Ir", "Ir", "Ir", "Ir", "Ir", "Ir", "Ir", "Ir", "Ir", "Ir", "Ir", "Ir", "Ir", "Ir", "Ir", "Ir", "Ir", "Se", "Se", "Se", "Cd", "Cd", "Cd", "Cd", "Cd", "Te", "Te", "Te", "Te", "Te", "Cd", "Cd", "Cd", "Cd", "Cd", "Se", "Se", "Se", "Se", "Se", "Cd", "Cd", "Cd", "Cd", "Cd", "Te", "Te", "Te", "Te", "Te", "Cd", "Cd", "Cd", "Cd", "Cd", "Se", "Se", "Se", "Se", "Se", "Cd", "Cd", "Cd", "Cd", "Cd", "Te", "Te", "Te", "Te", "Te", "Cd", "Cd", "Cd", "Cd", "Cd", "Se", "Se", "Se", "Se", "Se", "Cd", "Cd", "Cd", "Cd", "Cd", "Te", "Te", "Te", "Te", "Te", "Cd", "Cd", "Cd", "Cd", "Cd", "Cd", "Se", "Se", "Se", "Se", "Se", "Cd", "Cd", "Cd", "Cd", "Cd", "Te", "Te", "Te", "Te", "Te", "Ir", "Ir", "Ir", "Ir", "Ir", "Ir", "Ir", "Ir", "Ir", "Ir", "Ir", "Ir", "Ir", "Ir", "Ir", "Ir", "Ir", "Ir", "Ir", "Ir", "Ir", "Ir", "Ir", "Ir", "Ir", "Ir", "Ir", "Ir", "Ir", "Ir", "Ir", "Ir", "Ir", "Ir", "Ir", "Ir", "Ir", "Ir", "Ir", "Ir", "Ir", "Ir", "Ir", "Ir", "Ir", "Ir", "Ir", "Ir", "Ir", "Ir", "Ir", "Ir", "Ir", "Ir", "Ir", "Ir", "Ir", "Ir", "Ir", "Ir", "Ir", "Ir", "Ir", "Ir", "Ir", "Ir", "Ir", "Ir", "Ir", "Ir", "Ir", "Ir", "Ir", "Ir", "Ir"], "cartesian_positions_angstrom": [[-11.958, -4.017, -17.421], [-7.145, -4.898, -17.419], [-5.934, 0.501, -17.414], [-6.525, -2.198, -17.402], [-1.748, -3.106, -17.378], [-4.455, -4.01, -17.384], [-8.661, -0.416, -17.401], [-11.34, -1.314, -17.377], [-8.027, 2.297, -17.384], [-9.826, -5.799, -17.382], [-3.222, 1.398, -17.364], [-1.147, -0.397, -17.366], [-9.237, -3.098, -17.372], [-3.812, -1.287, -17.362], [-5.05, -6.718, -17.373], [-5.422, -0.99, -15.246], [-9.623, 2.561, -15.245], [-4.865, 1.647, -15.244], [-7.546, 0.777, -15.237], [-10.843, -2.846, -15.222], [-3.971, -5.518, -15.224], [-8.097, -1.865, -15.229], [-8.745, -4.613, -15.217], [-6.018, -3.655, -15.192], [-6.62, -6.42, -15.194], [-3.357, -2.788, -15.179], [-11.401, -5.586, -15.19], [-4.57, -8.214, -15.179], [-10.183, -0.094, -15.164], [-2.73, -0.097, -15.123], [-11.963, -4.063, -13.398], [-7.174, -4.817, -13.392], [-2.895, -4.426, -13.351], [-9.753, -1.897, -12.949], [-6.489, -1.75, -12.817], [-6.636, 1.766, -12.814], [-2.182, -1.583, -12.79], [-6.621, -7.653, -12.685], [-8.957, 2.243, -11.12], [-4.475, 2.092, -11.055], [-4.484, -6.787, -11.013], [-4.371, -2.125, -10.981], [-8.483, -2.224, -10.637], [-4.593, -4.511, -9.388], [-4.477, -9.004, -9.333], [-9.01, -4.691, -9.302], [-9.095, 0.152, -9.231], [-4.532, 0.001, -9.161], [-11.236, -4.518, -7.822], [-11.34, 0.008, -7.82], [-6.767, -4.513, -7.797], [-6.8, 0.025, -7.759], [-2.223, -0.009, -7.792], [-6.75, 2.25, -6.324], [-11.251, -2.25, -6.324], [-6.75, -6.751, -6.324], [-6.75, -2.25, -6.324], [-2.25, -2.25, -6.324], [-4.5, 2.25, -4.631], [-9.0, -2.25, -4.631], [-4.5, -6.751, -4.631], [-4.5, -2.25, -4.631], [-9.0, 2.25, -4.631], [-9.0, -4.501, -2.94], [-9.0, 0.0, -2.94], [-4.5, -4.501, -2.94], [-4.5, 0.0, -2.94], [0.0, 0.0, -2.94], [-11.251, -4.501, -1.47], [-11.251, 0.0, -1.47], [-6.75, -4.501, -1.47], [-6.75, 0.0, -1.47], [-2.25, 0.0, -1.47], [-6.75, 2.25, 0.0], [-11.251, -2.25, 0.0], [-6.75, -6.751, 0.0], [-6.75, -2.25, 0.0], [-2.25, -2.25, 0.0], [-4.5, 2.25, 1.693], [-9.0, -2.25, 1.693], [-4.5, -6.751, 1.693], [-4.5, -2.25, 1.693], [-9.0, 2.25, 1.693], [-9.0, -4.501, 3.384], [-9.0, 0.0, 3.384], [-4.5, -4.501, 3.384], [-4.5, 0.0, 3.384], [0.0, 0.0, 3.384], [-11.251, -4.501, 4.854], [-11.251, 0.0, 4.854], [-6.75, -4.501, 4.854], [-6.75, 0.0, 4.854], [-2.25, 0.0, 4.854], [-6.75, 2.25, 6.324], [-11.251, -2.25, 6.324], [-6.75, -6.751, 6.324], [-6.75, -2.25, 6.324], [-2.25, -2.25, 6.324], [-4.481, 2.1, 7.987], [-9.041, -2.18, 8.131], [-4.477, -6.807, 8.14], [-4.511, -2.206, 7.984], [-8.999, 2.137, 8.006], [-8.878, -4.637, 9.552], [-4.706, -4.399, 9.66], [-0.054, -0.211, 9.743], [-4.584, -0.095, 9.824], [-8.789, 0.07, 9.941], [-11.27, -2.187, 10.63], [-11.188, -4.679, 11.11], [-2.324, -4.197, 11.172], [-2.275, -0.201, 11.255], [-6.847, -4.299, 11.163], [-6.619, 0.394, 11.352], [-6.603, -6.681, 12.02], [-11.153, -4.702, 13.806], [-2.539, -3.968, 13.834], [-6.249, -0.173, 13.854], [-2.127, -0.641, 13.887], [-4.527, -7.174, 13.917], [-8.539, 1.876, 14.089], [-9.785, -2.018, 14.136], [-8.685, -6.573, 14.151], [-5.495, -3.108, 14.17], [-10.141, 2.167, 16.158], [-3.762, -3.25, 16.2], [-7.375, 3.08, 16.209], [-7.938, 0.339, 16.21], [-10.668, -0.567, 16.225], [-4.994, -8.612, 16.211], [-5.857, -1.451, 16.233], [-11.213, -3.235, 16.231], [-5.263, 1.211, 16.227], [-4.383, -5.958, 16.246], [-9.15, -5.038, 16.252], [-6.508, -4.189, 16.275], [-7.079, -6.842, 16.279], [-3.174, -0.529, 16.312], [-8.498, -2.357, 16.308], [-3.271, -4.759, 18.383], [-10.772, -4.767, 18.385], [-2.674, -2.072, 18.405], [-7.443, -1.143, 18.411], [-8.993, 3.346, 18.379], [-9.582, 0.649, 18.385], [-6.859, 1.543, 18.399], [-5.952, -5.663, 18.427], [-3.83, -7.461, 18.403], [-4.787, -0.272, 18.43], [-8.065, -3.869, 18.44], [-2.052, 0.643, 18.425], [-5.364, -2.976, 18.446], [-8.662, -6.56, 18.446], [-10.143, -2.061, 18.45], [-8.466, 1.83, 20.582], [-2.149, -3.559, 20.59], [-11.756, -1.77, 20.576], [-12.371, -4.48, 20.57], [-4.283, -1.781, 20.6], [-4.852, -4.477, 20.608], [-5.447, -7.178, 20.598], [-1.554, -0.874, 20.587], [-6.37, 0.042, 20.61], [-6.957, -2.677, 20.609], [-7.562, -5.388, 20.611], [-3.657, 0.927, 20.587], [-9.058, -0.86, 20.576], [-9.66, -3.568, 20.612], [-5.771, 2.728, 20.565], [-10.056, 2.115, 22.797], [-3.747, -3.284, 22.798], [-4.344, -5.981, 22.806], [-4.952, -8.683, 22.801], [-5.861, -1.476, 22.802], [-6.464, -4.194, 22.802], [-7.062, -6.889, 22.811], [-3.152, -0.576, 22.795], [-7.956, 0.325, 22.799], [-8.557, -2.38, 22.796], [-9.167, -5.09, 22.8], [-5.26, 1.226, 22.81], [-10.657, -0.586, 22.798], [-11.268, -3.292, 22.797], [-7.356, 3.022, 22.804], [-2.658, -2.082, 24.994], [-5.326, -2.984, 24.99], [-5.942, -5.68, 25.004], [-2.037, 0.61, 25.008], [-7.468, -1.206, 25.012], [-8.06, -3.892, 25.005], [-8.653, -6.599, 25.024], [-4.765, -0.301, 24.995], [-9.565, 0.597, 25.01], [-10.145, -2.09, 25.004], [-10.753, -4.793, 25.012], [-6.872, 1.496, 25.02], [-3.235, -4.791, 25.021], [-3.854, -7.497, 25.016], [-8.985, 3.281, 24.993]]}, "structure_relaxed_in_r2scan": {"lattice_angstrom": [[-9.0, 4.501, 0.0], [-4.5, -9.002, 0.0], [1.694, -2.331, 44.53]], "species": ["Ir", "Ir", "Ir", "Ir", "Ir", "Ir", "Ir", "Ir", "Ir", "Ir", "Ir", "Ir", "Ir", "Ir", "Ir", "Ir", "Ir", "Ir", "Ir", "Ir", "Ir", "Ir", "Ir", "Ir", "Ir", "Ir", "Ir", "Ir", "Ir", "Ir", "Se", "Se", "Se", "Cd", "Cd", "Cd", "Cd", "Cd", "Te", "Te", "Te", "Te", "Te", "Cd", "Cd", "Cd", "Cd", "Cd", "Se", "Se", "Se", "Se", "Se", "Cd", "Cd", "Cd", "Cd", "Cd", "Te", "Te", "Te", "Te", "Te", "Cd", "Cd", "Cd", "Cd", "Cd", "Se", "Se", "Se", "Se", "Se", "Cd", "Cd", "Cd", "Cd", "Cd", "Te", "Te", "Te", "Te", "Te", "Cd", "Cd", "Cd", "Cd", "Cd", "Se", "Se", "Se", "Se", "Se", "Cd", "Cd", "Cd", "Cd", "Cd", "Te", "Te", "Te", "Te", "Te", "Cd", "Cd", "Cd", "Cd", "Cd", "Cd", "Se", "Se", "Se", "Se", "Se", "Cd", "Cd", "Cd", "Cd", "Cd", "Te", "Te", "Te", "Te", "Te", "Ir", "Ir", "Ir", "Ir", "Ir", "Ir", "Ir", "Ir", "Ir", "Ir", "Ir", "Ir", "Ir", "Ir", "Ir", "Ir", "Ir", "Ir", "Ir", "Ir", "Ir", "Ir", "Ir", "Ir", "Ir", "Ir", "Ir", "Ir", "Ir", "Ir", "Ir", "Ir", "Ir", "Ir", "Ir", "Ir", "Ir", "Ir", "Ir", "Ir", "Ir", "Ir", "Ir", "Ir", "Ir", "Ir", "Ir", "Ir", "Ir", "Ir", "Ir", "Ir", "Ir", "Ir", "Ir", "Ir", "Ir", "Ir", "Ir", "Ir", "Ir", "Ir", "Ir", "Ir", "Ir", "Ir", "Ir", "Ir", "Ir", "Ir", "Ir", "Ir", "Ir", "Ir", "Ir"], "cartesian_positions_angstrom": [[-11.954, -4.012, -17.415], [-7.15, -4.89, -17.416], [-5.924, 0.511, -17.406], [-6.513, -2.179, -17.392], [-1.725, -3.088, -17.384], [-4.457, -4.003, -17.387], [-8.654, -0.411, -17.394], [-11.34, -1.304, -17.383], [-8.037, 2.294, -17.385], [-9.822, -5.8, -17.378], [-3.219, 1.402, -17.355], [-1.148, -0.397, -17.361], [-9.233, -3.094, -17.364], [-3.824, -1.287, -17.352], [-5.045, -6.722, -17.376], [-5.414, -0.981, -15.241], [-9.597, 2.571, -15.249], [-4.844, 1.648, -15.243], [-7.541, 0.77, -15.241], [-10.837, -2.85, -15.233], [-3.964, -5.521, -15.263], [-8.077, -1.871, -15.251], [-8.738, -4.621, -15.235], [-6.029, -3.666, -15.207], [-6.621, -6.408, -15.208], [-3.337, -2.804, -15.21], [-11.417, -5.581, -15.217], [-4.551, -8.228, -15.203], [-10.194, -0.093, -15.202], [-2.735, -0.108, -15.152], [-11.94, -4.048, -13.4], [-7.177, -4.829, -13.386], [-2.91, -4.423, -13.387], [-9.69, -1.815, -12.988], [-6.382, -1.849, -12.821], [-6.622, 1.843, -12.846], [-2.186, -1.591, -12.807], [-6.6, -7.658, -12.708], [-8.945, 2.244, -11.103], [-4.466, 2.104, -11.036], [-4.482, -6.796, -10.982], [-4.323, -2.16, -10.904], [-8.477, -2.227, -10.651], [-4.618, -4.545, -9.343], [-4.493, -9.007, -9.31], [-9.042, -4.674, -9.298], [-9.109, 0.137, -9.23], [-4.551, 0.01, -9.147], [-11.249, -4.517, -7.8], [-11.341, 0.002, -7.803], [-6.796, -4.512, -7.779], [-6.815, 0.026, -7.746], [-2.235, -0.008, -7.773], [-6.75, 2.25, -6.324], [-11.251, -2.25, -6.324], [-6.75, -6.751, -6.324], [-6.75, -2.25, -6.324], [-2.25, -2.25, -6.324], [-4.5, 2.25, -4.631], [-9.0, -2.25, -4.631], [-4.5, -6.751, -4.631], [-4.5, -2.25, -4.631], [-9.0, 2.25, -4.631], [-9.0, -4.501, -2.94], [-9.0, 0.0, -2.94], [-4.5, -4.501, -2.94], [-4.5, 0.0, -2.94], [0.0, 0.0, -2.94], [-11.251, -4.501, -1.47], [-11.251, 0.0, -1.47], [-6.75, -4.501, -1.47], [-6.75, 0.0, -1.47], [-2.25, 0.0, -1.47], [-6.75, 2.25, 0.0], [-11.251, -2.25, 0.0], [-6.75, -6.751, 0.0], [-6.75, -2.25, 0.0], [-2.25, -2.25, 0.0], [-4.5, 2.25, 1.693], [-9.0, -2.25, 1.693], [-4.5, -6.751, 1.693], [-4.5, -2.25, 1.693], [-9.0, 2.25, 1.693], [-9.0, -4.501, 3.384], [-9.0, 0.0, 3.384], [-4.5, -4.501, 3.384], [-4.5, 0.0, 3.384], [0.0, 0.0, 3.384], [-11.251, -4.501, 4.854], [-11.251, 0.0, 4.854], [-6.75, -4.501, 4.854], [-6.75, 0.0, 4.854], [-2.25, 0.0, 4.854], [-6.75, 2.25, 6.324], [-11.251, -2.25, 6.324], [-6.75, -6.751, 6.324], [-6.75, -2.25, 6.324], [-2.25, -2.25, 6.324], [-4.492, 2.13, 8.005], [-9.016, -2.169, 8.064], [-4.494, -6.8, 8.097], [-4.501, -2.21, 7.983], [-8.998, 2.124, 8.024], [-8.942, -4.556, 9.538], [-4.693, -4.429, 9.641], [-0.032, -0.163, 9.698], [-4.603, -0.088, 9.823], [-8.85, -0.007, 9.938], [-11.56, -2.2, 11.567], [-11.2, -4.682, 11.115], [-2.346, -4.186, 11.19], [-2.266, -0.191, 11.219], [-6.86, -4.258, 11.113], [-6.654, 0.35, 11.349], [-6.634, -6.656, 11.909], [-11.083, -4.736, 13.835], [-2.487, -3.852, 13.86], [-6.212, -0.138, 13.873], [-2.143, -0.551, 13.879], [-4.573, -7.098, 13.852], [-8.517, 1.893, 14.122], [-9.796, -2.013, 14.148], [-8.644, -6.574, 14.136], [-5.482, -3.09, 14.165], [-10.128, 2.175, 16.166], [-3.772, -3.246, 16.2], [-7.378, 3.081, 16.219], [-7.94, 0.362, 16.223], [-10.663, -0.566, 16.22], [-4.969, -8.597, 16.186], [-5.867, -1.458, 16.236], [-11.211, -3.237, 16.224], [-5.263, 1.236, 16.212], [-4.366, -5.954, 16.24], [-9.157, -5.046, 16.248], [-6.49, -4.176, 16.281], [-7.094, -6.842, 16.274], [-3.182, -0.527, 16.3], [-8.504, -2.354, 16.314], [-3.254, -4.759, 18.37], [-10.774, -4.756, 18.382], [-2.674, -2.057, 18.389], [-7.438, -1.125, 18.406], [-8.996, 3.353, 18.373], [-9.592, 0.646, 18.379], [-6.845, 1.551, 18.394], [-5.958, -5.671, 18.413], [-3.842, -7.458, 18.384], [-4.786, -0.267, 18.402], [-8.06, -3.867, 18.426], [-2.047, 0.654, 18.397], [-5.362, -2.972, 18.43], [-8.668, -6.558, 18.435], [-10.141, -2.063, 18.434], [-8.464, 1.826, 20.561], [-2.151, -3.569, 20.584], [-11.758, -1.778, 20.573], [-12.368, -4.483, 20.568], [-4.277, -1.781, 20.584], [-4.844, -4.483, 20.587], [-5.445, -7.181, 20.592], [-1.551, -0.878, 20.574], [-6.366, 0.041, 20.599], [-6.959, -2.679, 20.593], [-7.553, -5.388, 20.595], [-3.655, 0.918, 20.584], [-9.058, -0.864, 20.571], [-9.657, -3.582, 20.597], [-5.766, 2.723, 20.572], [-10.053, 2.108, 22.773], [-3.749, -3.289, 22.767], [-4.347, -5.995, 22.778], [-4.955, -8.699, 22.774], [-5.848, -1.493, 22.766], [-6.456, -4.198, 22.772], [-7.051, -6.897, 22.781], [-3.145, -0.59, 22.769], [-7.963, 0.312, 22.773], [-8.555, -2.393, 22.769], [-9.16, -5.096, 22.778], [-5.253, 1.213, 22.78], [-10.655, -0.598, 22.767], [-11.259, -3.299, 22.77], [-7.355, 3.01, 22.775], [-2.648, -2.101, 24.954], [-5.319, -2.997, 24.952], [-5.941, -5.69, 24.959], [-2.042, 0.591, 24.961], [-7.454, -1.216, 24.953], [-8.064, -3.911, 24.962], [-8.64, -6.611, 24.976], [-4.76, -0.306, 24.956], [-9.551, 0.59, 24.959], [-10.138, -2.094, 24.966], [-10.744, -4.808, 24.963], [-6.863, 1.484, 24.963], [-3.236, -4.81, 24.965], [-3.854, -7.512, 24.971], [-8.974, 3.272, 24.956]]}}], "notes_on_the_results": {"notes": ["in cell 2 the two interfaces together are rich in the semiconductor's anions, as the search could choose among a face's endings and add atoms; a real contact with fewer to draw on could have another barrier", "at electron barriers under 0.14 eV the Fermi level is inside r²SCAN's own conduction band, whose electrons may hold the barrier up", "the search could add or remove atoms at the chemical potentials given, as if from a reservoir, and the interface energy includes what that gained; had the two crystals been their only source, with pure elements left over or the alloy's proportions shifted, the same cells would give 1.57 J/m², or less if those elements reacted in turn", "along (001) this ordered alloy is a stack of pure planes, and the search tried only three of each face's four endings, so which parent compound's layer meets the contact, and a surplus of up to a plane, may come from that limit or from only a slight preference"]}, "run_times": ["structure search with the learned potential PET-MAD, 6 runs (69 to 199 atoms): 742 to 1,224 s each on 16 vCPUs (AMD EPYC, Intel Xeon).", "r²SCAN relaxation in our DFT code, 3 runs (176 to 199 atoms): 312 to 770 s each on 60 vCPUs (AMD EPYC, Intel Xeon).", "r²SCAN single point in our DFT code (176 atoms): 2,417 s on 60 vCPUs (Intel Xeon).", "r²SCAN single point in our DFT code, 2 runs (186 to 199 atoms): 498 to 514 s each on 60 vCPUs (AMD EPYC, Intel Xeon)."]}